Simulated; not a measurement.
{"formula": "PbSiSe3", "space_group": "C2/m", "property": "relaxed structure and formation energy", "method": {"name": "r²SCAN+rVV10", "program": "dft", "known_error": "On layered crystals in our tests, it missed measured formation enthalpies by 0.08 eV per atom and volumes by 1.9% on average. Its competing phases and elements may have used any of our builds. Put on one zero, their energies agreed within 0.13 meV per atom in nine of ten, but about one magnetic run in fifty ended in another state."}, "notes": ["A learned potential took the relaxation's first steps, and DFT finished it. No distortion of lower symmetry was looked for, except any that an order of spins or orbitals brings, so the crystal may be unstable against one.", "The values with spin–orbit coupling rest on a further run, with no atom moved. All the others leave it out. In our tests on four compounds of Pb, formation energies lay 0.12 eV per atom below measured enthalpies on average without the coupling, and 0.03 below with it.", "The hull is built from a list of measured and predicted phases of these elements, in the same method. Most of those were relaxed by a learned potential and then loosely by DFT, which in a few left the potential's cell as it was.", "Without spin–orbit coupling, which lowers free atoms of Tl, Pb, Bi and Po, the cohesive energy is too high.", "A label such as Se1 counts that element's sites, in the structure's order.", "The formation energy is relative to fcc Pb, diamond Si and trigonal Se.", "Our list of phases has no other structure of this formula, so none was compared.", "Without spin–orbit coupling, the gap in r²SCAN+rVV10 of a compound of Pb, Bi or Po can be far wider than the real one, as it is in PbTe and Bi₂Te₃.", "With spin–orbit coupling a gap in r²SCAN+rVV10 is usually too narrow, so it needn't be nearer the real one than the gap without."], "values": {"formation_energy_eV_per_atom": -0.553, "energy_above_hull_meV_per_atom": 28, "cohesive_energy_eV_per_atom": 3.76, "band_gap_eV": 1.8, "gap_is_direct": false, "least_direct_gap_eV": 1.93, "density_g_per_cm3": 5.68, "volume_Å3_per_atom": 27.6, "magnetic_order": "none", "formation_energy_with_spin_orbit_eV_per_atom": -0.512, "band_gap_with_spin_orbit_eV": 1.59, "least_direct_gap_with_spin_orbit_eV": 1.73, "dimensions_of_bonding": 2, "is_polar": false, "nearest_neighbours_Å": {"Si–Se": 2.22, "Pb–Se": 2.9}, "neighbours": {"Pb": "5 Se (2 at 2.90, 1 at 2.93 and 2 at 3.50 Å) [2 more Se at 3.85 Å]", "Si": "4 Se (2 at 2.22 and 2 at 2.34 Å) [SiSe₄ tetrahedron, angles 97 to 118°]", "Se1": "2 Si at 2.34 Å (83° apart) and 1 Pb at 2.93 Å", "Se2": "1 Si at 2.22 Å and 2 Pb at 2.90 and 3.50 Å"}, "shortest_distances_of_other_pairs_Å": {"Si–Si": 3.11, "Pb–Si": 3.79}, "lowest_mixture_of_other_formulas": [{"formula": "Pb2SiSe4", "space_group": "P2_1/c", "share_of_atoms": 0.7, "formation_energy_eV_per_atom": -0.615, "structure_is_from": "the Materials Project"}, {"formula": "SiSe2", "space_group": "P2_1/c", "share_of_atoms": 0.3, "formation_energy_eV_per_atom": -0.504, "structure_is_by_analogy": true}], "energy_above_that_mixture_meV_per_atom": 28}, "structure": {"cell": {"a": 11.252, "b": 9.204, "c": 5.339, "beta": 93.25}, "sites": [["Pb", "4i", 0.189, 0, 0.8747], ["Si", "4g", 0, 0.3308, 0], ["Se", "4i", 0.3965, 0, 0.2334], ["Se", "8j", 0.1256, 0.2076, 0.2546]], "relaxed_in": "r²SCAN+rVV10", "before_relaxation": {"source": "a calculated one from the Alexandria database", "space_group": "C2/m", "cell": {"a": 11.315, "b": 9.33, "c": 6.03, "beta": 95.51}, "sites": [["Pb", "4i", 0.1849, 0, 0.9043], ["Si", "4g", 0, 0.3318, 0], ["Se", "4i", 0.4027, 0, 0.2137], ["Se", "8j", 0.127, 0.2091, 0.2363]]}}, "notes_on_the_results": {"notes": ["Through its 5 Se, Pb shares edges with 2 Pb and 2 Si, and corners with 2 Si. Through its 4 Se, Si shares edges with 2 Pb and 1 Si, and corners with 2 Pb.", "The strongest bonds, judged by their lengths, form layers, and the shortest contact between those is Se–Se at 3.57 Å.", "The SiSe₂ in the mixture lies 15 meV per atom below a measured form, which is in space group Ibam (COD 2107125).", "No moments survive from a start with parallel spins.", "The band gap is indirect, from a point near k = (0.11, 0.41, 0.39) to the zone-boundary point k = (1, 0, 0). The least direct gap lies at the zone-boundary point k = (1, 0, 0). Here k is in the reciprocal axes of the conventional cell."]}, "run_times": {"relaxation_and_ground_state": ["The learned potential PET-MAD, first guess at the structure, which DFT may not use (10 atoms): 11 s on 4 vCPUs (AMD EPYC).", "r²SCAN+rVV10 single point, 2 runs (10 atoms): 4 s (24 k-points) and 21 s (30 k-points, spin-polarised) on 4 vCPUs.", "r²SCAN+rVV10 relaxation, 2 runs (10 atoms): 13 s (147 k-points, 2 steps) and 15 s (30 k-points, 9 steps) on 16 vCPUs (Intel Xeon).", "r²SCAN+rVV10 single point with band energies (10 atoms, 30 k-points, bands at 78 k-points): 9 s on 16 vCPUs (Intel Xeon).", "r²SCAN+rVV10 single point with band energies, 3 runs (10 atoms, 30 k-points): from 16 s (bands at 38 k-points) to 27 s (bands at 30 k-points) on 4 vCPUs (Intel Xeon), summing to 59 s.", "r²SCAN+rVV10+SOC single point with band energies, 2 runs (10 atoms, 24 k-points): 15 s (bands at 12 k-points) and 15 s (with a search for the band edges over many further k-points) on 16 vCPUs (Intel Xeon).", "Together these used 24 vCPU-minutes."]}}